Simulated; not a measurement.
{"formula": "Y2NiIr4Si3", "space_group": "P-4m2", "property": "orbital make-up of the electronic states", "method": {"name": "r²SCAN, with Löwdin's projections of the states", "program": "our DFT code", "known_error": "In our tests on 61 crystals, our DFT code and VASP agreed within 0.05 eV on a centre and 1 point on a share nine times in ten, but another choice of orbitals often changes a share by 10 to 60% of itself, and typically moves a centre by 0.1 eV, or by 0.3 for an early metal's d and 0.7 for a metal's p."}, "notes": ["Our DFT code projects the states on free atoms' orbitals, made orthogonal by Löwdin's method, and our own script averages over energy, so counts and shares are approximate.", "A shell's centre is the mean energy of the middle 80% of its filled states, over all its element's atoms, and its marks are the means around their 10% and 90% points. Its count includes its share of the bonds, so a formally empty shell has one too.", "Energies are from the Fermi level, and states are counted down to −12 eV, or −17 for Y 4d and Si 3p. A shell may have gaps between its marks, so its centre is a mean and needn't be a level. Weight in a distant band can pull a mark far out, and the centre too.", "Densities of states are of both spins, and are converged to about 5%, except beside narrow peaks and in dips. Those at the Fermi level are averaged over about 0.1 eV, so beside a steep edge they take in its tail.", "The rest of the states lies in shells that aren't named, such as most elements' outer s, or in no orbital, as between the atoms. Most metals' empty p shells aren't projected on, so their neighbours' counts and shares take in part of that weight.", "The d shell of Y is wide enough to take in part of the neighbours' states, so its weight in the filled states and at the Fermi level can be too high.", "These states are calculated without spin–orbit coupling, which would split Ir 5d."], "caution": "The crystal's structure or ground state is in some doubt; see the notes after the results.", "structure": {"cell": {"a": 4.078, "c": 9.885}, "sites": [["Y", "2g", 0, 0.5, 0.2461], ["Ni", "1a", 0, 0, 0], ["Ir", "1c", 0.5, 0.5, 0.5], ["Ir", "1d", 0, 0, 0.5], ["Ir", "2g", 0, 0.5, 0.8674], ["Si", "1b", 0.5, 0.5, 0], ["Si", "2g", 0, 0.5, 0.63]], "relaxed_in": "r²SCAN", "starting_structure": "a calculated one from the Alexandria database"}, "values": {"filled_shells": {"Y 4d": {"electrons_per_atom": 2.0, "centre_eV": -3.07, "lower_mark_eV": -7.7, "upper_mark_eV": -0.5}, "Ni 3d": {"electrons_per_atom": 8.8, "centre_eV": -2.07, "lower_mark_eV": -4.1, "upper_mark_eV": -0.6}, "Ir 5d": {"electrons_per_atom": 8.1, "centre_eV": -3.5, "lower_mark_eV": -5.8, "upper_mark_eV": -1.4}, "Si 3p": {"electrons_per_atom": 2.8, "centre_eV": -4.47, "lower_mark_eV": -6.6, "upper_mark_eV": -1.2}}, "states_at_the_fermi_level_per_eV_per_atom": 0.47, "mean_states_per_eV_per_atom_in_ranges_from_the_fermi_level": {"−1.5 to 0 eV": 0.72, "−0.3 to 0 eV": 0.43, "0 to 0.3 eV": 0.62, "0 to 1.5 eV": 0.48}, "shares_at_the_fermi_level_percent": {"Ir 5d": 30, "Y 4d": 21, "Ni 3d": 19, "Si 3p": 18, "the rest": 12}, "states_at_the_fermi_level_per_eV_per_atom_of_its_element": {"Y 4d": 0.51, "Ni 3d": 0.91, "Ir 5d": 0.35, "Si 3p": 0.28}}, "ground_state": {"method": "r²SCAN", "program": "our DFT code", "energy_above_hull_meV_per_atom": 32, "magnetic_order": "antiferromagnetic", "kind_of_order_is_decided_in_this_method": false}, "notes_on_the_results": {"notes": ["Within 1.5 eV of the Fermi level the density of states, per eV and atom and averaged over about 0.1 eV, is highest (1.18) at −1.15 eV. Within 1.5 eV of the Fermi level it is lowest (0.27) at +0.65 eV.", "The remaining notes are on the crystal's structure and ground state.", "The magnetic order is undecided, since the lowest states are too close to rank with confidence. DFT often gives a metal weak moments that the real one lacks, so this one's may not be real."]}, "run_times": {"this_property": ["Our DFT code, r²SCAN single point with density of states (20 atoms, 243 k-points, 1,024-point k-mesh for the density of states, spin-polarised): 1.9 min on 16 vCPUs (AMD EPYC)."]}}